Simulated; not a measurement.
{"formula": "FrLiPbO3", "space_group": "P2_1/m", "property": "spin–orbit splittings at the band edges", "method": {"name": "r²SCAN with spin–orbit coupling", "program": "dft", "known_error": "In our tests on 11 semiconductors with no atom heavier than tellurium, r²SCAN's split-off energies were typically 5% under the measured ones (in Carrier and Wei, arXiv:cond-mat/0403409), while its gaps are usually too narrow, and its spin splittings have had only one test against measurement (Sakano et al., arXiv:1205.3005)."}, "notes": ["The bands, and so the gap, were made self-consistent with spin–orbit coupling, with no atom moved.", "The crystal has an inversion, which with time reversal keeps every level twofold, so no band's spins are split.", "Coordinates of k are in the reciprocal axes of the conventional cell.", "The remaining notes are on the crystal's structure and ground state.", "Nearly all the compounds of Fr from which the hull is built are copies of like elements' compounds, so a missing competing phase is likelier than usual.", "The gap in r²SCAN is typically 20 to 30% too narrow, by our tests."], "values": {"r²SCAN_gap_without_the_coupling_eV": 1.66, "r²SCAN_gap_with_the_coupling_eV": 1.66, "valence_top_at": "near k = (0, 0.21, 0)", "conduction_bottom_at": "Γ", "valence_spin_splitting_meV": 0, "valence_spin_splitting_coefficient_α_eV_Å": 0, "conduction_spin_splitting_meV": 0, "conduction_spin_splitting_coefficient_α_eV_Å": 0}, "structure": {"cell": {"a": 7.892, "b": 3.549, "c": 8.249, "beta": 113.99}, "sites": [["Fr", "2e", 0.2311, 0.25, 0.2711], ["Li", "2e", 0.0789, 0.25, 0.5948], ["Pb", "2e", 0.6851, 0.25, 0.1469], ["O", "2e", 0.1443, 0.25, 0.8553], ["O", "2e", 0.5154, 0.25, 0.865], ["O", "2e", 0.8247, 0.25, 0.4239]], "relaxed_in": "r²SCAN", "starting_structure": "a guess, made by putting other elements into another crystal's structure, with its cell estimated from like compounds, by learned potentials and a fit to DFT's volumes"}, "ground_state": {"method": "r²SCAN", "program": "dft", "energy_above_hull_meV_per_atom": 12, "magnetic_order": "none"}, "notes_on_the_results": {"notes": ["Without the coupling, neither edge is a threefold level that lies clear of the other bands, so no split-off energy is given."]}, "run_times": {"this_property": ["r²SCAN+SOC single point with band energies (12 atoms, 48 k-points, with a search for the band edges over many further k-points): 88 s on 16 vCPUs (AMD EPYC)."]}}